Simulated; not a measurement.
{"formula": "LaMg5Ru2", "space_group": "P4_2/ncm", "property": "electric field gradients and quadrupole couplings", "method": {"name": "r²SCAN", "program": "dft", "known_error": "In our tests on 74 crystals, 83 quadrupole couplings of various elements lay typically 10% from the measured ones, and within 25% four times in five, though small ones can be far off."}, "notes": ["The gradients are for atoms at rest. Vzz is the tensor's principal value of largest size. A coupling is the size of eQVzz/h, for the isotope's tabulated quadrupole moment Q (Stone, IAEA, INDC(NDS)-0833, 2021). A site's number counts its element's sites in the structure's order."], "caution": "Some of these results are doubtful; see the notes after them.", "structure": {"origin_choice": 2, "cell": {"a": 9.739, "c": 7.123}, "sites": [["La", "4e", 0.25, 0.25, 0.0957], ["Mg", "4c", 0, 0, 0.5], ["Mg", "16j", 0.0504, 0.7081, 0.6528], ["Ru", "8i", 0.0727, 0.0727, 0.1523]], "relaxed_in": "r²SCAN", "starting_structure": "a guess, made by putting other elements into another crystal's structure, and relaxing or resizing it with learned potentials"}, "values": {"sites": {"La": {"Vzz_1e21_V_per_m2": 36.0, "asymmetry": 0.31, "Vzz_axis": "at right angles to c (towards a neighbouring Ru)", "isotope": "139La", "quadrupole_coupling_size_MHz": 179, "highest_NQR_line_MHz": 38.0}, "Mg1": {"Vzz_1e21_V_per_m2": -3.82, "asymmetry": 0.11, "isotope": "25Mg", "quadrupole_coupling_size_MHz": 18.4, "highest_NQR_line_MHz": 5.5}, "Mg2": {"Vzz_1e21_V_per_m2": -2.7, "asymmetry": 0.68, "isotope": "25Mg", "quadrupole_coupling_size_MHz": 13.0, "highest_NQR_line_MHz": 3.62}, "Ru": {"Vzz_1e21_V_per_m2": 11.4, "asymmetry": 0.72, "isotope": "101Ru", "quadrupole_coupling_size_MHz": 127, "highest_NQR_line_MHz": 35.2}}}, "ground_state": {"method": "r²SCAN", "program": "dft", "energy_above_hull_meV_per_atom": 24, "magnetic_order": "none"}, "notes_on_the_results": {"notes": ["At Mg1, Mg2 and Ru, a coarser mesh of k-points may change the gradient by up to a quarter, or by 0.04 × 10²¹ V/m² where it is small."]}, "run_times": {"this_property": ["r²SCAN single point with electric field gradients, 2 runs (32 atoms): 21 s (72 k-points) and 32 s (144 k-points) on 16 vCPUs (Intel Xeon)."]}}